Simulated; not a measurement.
{"property": "hyperfine couplings of a paramagnetic defect, as ESR and ENDOR would see them", "host": "monoclinic HfO₂", "formula": "HfO2", "defect": "Lu on a site of Hf next to a vacancy of O", "symbol": "Lu_Hf–v_O", "charge": 0, "spin_S": "1/2", "lies_on": "site 2 of O's 2 kinds (3 Hf at a mean 2.08 Å in the crystal)", "method": "Every coupling is calculated by DFT, and not measured, in the plane-wave PAW program VASP 6.6.1 (a patched build), with the tensors as in Szász, Hornos, Marsman and Gali (Phys. Rev. B 88, 075202). Each is under its method's name: the screened hybrid HSE06; DD-PBE0, an unscreened hybrid with a share of 1/ε∞ = 0.22 of exact exchange (with ε∞ from r²SCAN in our DFT code); the meta-GGA r²SCAN; or the GGA PBEsol. With less exact exchange a trapped carrier tends to spread further. The cell has 144 sites, on r²SCAN's lattice from our DFT code, with the Γ point alone, a cutoff of 400 eV and the PAW files Hf_sv, Lu and O. The starting structure and the spin came from an earlier search over sites, shapes and spins, in r²SCAN and HSE06 in our DFT code. HSE06 relaxed it at that spin, aiming at forces under 0.05 eV/Å. Each method was then made self-consistent at that one structure and spin, from HSE06's orbitals. The contact term includes VASP's perturbative term for the core's polarisation at O, which VASP finds with a GGA's potential in every method. It leaves out the frozen core's polarisation at Hf and Lu. No quadrupole coupling is given for Lu and Hf, as the field gradient there depends too much on the PAW file or on spin–orbit coupling. The calculation is scalar-relativistic, with no spin–orbit coupling, and so has no g shift and no orbital term. It has no vibrations either. Nuclear spins, moments and abundances are from EasySpin's table, after Stone (IAEA INDC(NDS)-0658 and 0650).", "lab_check": "Couplings of a host's own d metal, or of a guest like it, with spin in its d shell are hardly checked, and may be as poor as those of other transition metals. For transition-metal guests' own nuclei, the method missed its check against 28 measured couplings: HSE06's median error in a coupling's size was 39%, with 8 within 30%. DD-PBE0's was 39%, r²SCAN's 51% and PBEsol's 48%. Even the 16 d³ and d⁵ ions of V to Fe, which have little orbital moment, were all too small in size in HSE06, by 30 to 57%. The 5 d⁷ and d⁸ ions of Co, Ni and Cu, whose orbital term is left out, were all too large, by 15 to 216%. For nuclei other than transition-metal guests' own, the method passed its check against 73 measured couplings of 45 centres: HSE06's median error in a coupling's size was 7%, with 65 within 30%. DD-PBE0's was 7%, r²SCAN's 10% and PBEsol's 19%. HSE06's median error in 16 measured quadrupole couplings' sizes was 8%, and 58 of 71 centres had the point group of their source's model. Signs weren't checked, and many of the measured values were read from abstracts or from others' tables. Another 8 measured centres have no finished calculation.", "known_error": "In tests in HSE06 on a few centres, the largest coupling of the atom with the most spin changed by up to 7% in a cell twice as large (5 centres, in SiC, AlN, Si₃N₄ and HfO₂), by up to 3% with a higher cutoff and finer grids (9 centres), and by under 1% when relaxed further (10). In the first two of those tests, weaker couplings changed by up to 11% and 6%. All of those were at the Γ point. For five more centres in smaller cells of InGaZnO₄, In₂O₃ and ZnO, three of them at a mean-value point, the higher cutoff and finer grids changed none by over 4%. In narrower gaps the spin reaches further, and the errors are larger: for Se⁺ in Si, in PBEsol, 512 sites on a mesh changed the nearest Si's coupling by about 20%, and a weaker one by over a factor of two. Each PAW file was tested on a few small radicals or free ions, against all-electron X2C in PySCF in the same functional, with the coupling's operator by our own code. Each isotope below has VASP's error in a for the worst test with s-like spin, and for the worst with pure p or d spin, whose a comes from polarisation alone, where there was such a test. Those errors are percentages of the all-electron HSE06 value, and a positive one lies on the side away from zero. With p or d spin, much of r²SCAN's and PBEsol's difference from HSE06 in a is this error in the core's treatment, so b and the atoms' spins compare the functionals more fairly. The field gradients weren't tested in that way. Quadrupole couplings of B, Zn, Ga, Ge and In may be somewhat off. Searching 61 defects again, with three times the random moves, found a lower state at 7 of their 183 stable charges (4%).", "definitions": "Couplings are for H = S·A·I, with the state's whole spin S, and include the sign of the isotope's magnetic moment. The isotropic part a is the contact term. The axial part b is half of the dipolar principal value of largest size, so an axial tensor has a + 2b along its axis and a − b across it. At g = 2, 28.0 MHz splits a line by 1 mT. Vzz is the electric field gradient's principal value of largest size, and η is |Vxx − Vyy|/|Vzz|. In the methods other than HSE06, b and Vzz are from the principal values whose axes lie nearest to HSE06's. An atom's spin is the net spin, in electrons, of all the space that is nearer to it than to any other atom, so a vacancy's is shared among its neighbours. The parts by angular momentum are those within its PAW sphere, which misses much of a diffuse orbital and can take in some of a neighbour's. Places are in Å from the defect's middle. They and the axes are in the Cartesian frame of the primitive cell below. A small v is a vacancy.", "notes": ["Spin lies in the d shell of Hf. Except in high-spin d⁵ and octahedral d³, the missing orbital term can change its couplings by up to a factor of three, or even their sign."], "structure_in_HSE06": {"in_words": "One Lu lies on a 7-fold site of Hf, with 6 O at 2.13 to 2.27 Å. A 3-fold site of O is empty, 2.10 Å from the Lu.", "atoms_as_element_x_y_z_spin": ["Lu -0.60 -0.78 0.36 0.15", "O 1.27 -1.78 0.62 0.02", "Hf 2.40 1.90 -0.08 0.29", "O 0.25 0.03 2.23 0.03", "O -1.29 -2.27 -1.13 0.00", "Hf -0.17 1.48 -2.33 0.21", "O -1.71 -2.32 1.57 0.01", "O -2.21 0.43 1.39 0.00", "O -1.62 0.36 -1.31 0.05", "O 1.56 2.49 -1.92 0.05", "O 1.01 -0.08 -2.92 0.04", "O 1.12 3.29 0.65 0.03", "O -1.21 2.98 -1.06 0.02", "O 2.99 0.41 1.32 0.01", "O 3.39 0.32 -1.28 0.02"]}, "spin_on_all_atoms_by_element": {"HSE06": {"Hf": 0.52, "Lu": 0.15, "O": 0.33}, "DD-PBE0": {"Hf": 0.52, "Lu": 0.15, "O": 0.33}, "r²SCAN": {"Hf": 0.52, "Lu": 0.15, "O": 0.33}, "PBEsol": {"Hf": 0.51, "Lu": 0.15, "O": 0.34}}, "isotopes": {"¹⁷⁵Lu": {"I": "7/2", "γ/2π_MHz/T": 4.862, "Q_barn": 3.49, "natural_abundance_percent": 97.41, "tests_on_radicals": {"with pure d spin": "none", "with s-like spin": {"all_electron_a_in_HSE06_MHz": 5765, "VASP's_error_percent": {"HSE06": 9, "r²SCAN": 11, "PBEsol": 10}}, "VASP's_error_in_b_in_HSE06_percent": 13}}, "¹⁷⁷Hf": {"I": "7/2", "γ/2π_MHz/T": 1.728, "Q_barn": 3.37, "natural_abundance_percent": 18.6, "tests_on_radicals": {"with pure d spin": "none", "with s-like spin": {"all_electron_a_in_HSE06_MHz": 511, "VASP's_error_percent": {"HSE06": 10, "r²SCAN": 10, "PBEsol": 12}}, "VASP's_error_in_b_in_HSE06_percent": -7}}, "¹⁷O": {"I": "5/2", "γ/2π_MHz/T": -5.774, "Q_barn": -0.0256, "natural_abundance_percent": 0.038, "tests_on_radicals": {"with s-like spin": {"all_electron_a_in_HSE06_MHz": -275, "VASP's_error_percent": {"HSE06": 3, "r²SCAN": 15, "PBEsol": 6}}, "with pure p spin": {"all_electron_a_in_HSE06_MHz": -58.8, "VASP's_error_percent": {"HSE06": 5, "r²SCAN": 69, "PBEsol": 19}}, "VASP's_error_in_b_in_HSE06_percent": 2}}}, "about_the_shells": "No symmetry was imposed on the runs. The approximate point group has those of the crystal's operations that keep the nearby atoms within 0.07 Å (0.2 Å in a flexible network, if its bonds match), and the main spins and their couplings within 15%, in HSE06 or on a mesh if one was run. Spins and tensors are averaged over it, since the supercell and its k-point often have less symmetry than the defect. Where they split like nuclei by more than that, the group found is too low. A shell is the nuclei of one element that lie about as far from the defect's middle and whose principal values match within about 5% of the largest, by symmetry or by chance. Its values are their mean, and its place, neighbours and axis are those of one of them. Only the defect's own atoms, those with the most spin and the most strongly coupled are given, and none that lies nearly as close to the defect's image in the next cell. The values are for one frozen structure, whose spin can be gathered on fewer atoms than ESR finds. A real centre that hops or tunnels between like distortions shows their average, and one on another of the host's sites may differ.", "approximate_point_group": "C1", "shells": [{"nucleus": "¹⁷⁵Lu", "count": 1, "role": "the defect's own", "place_Å": "-0.60 -0.78 0.36", "from_the_nearest_atom_with_the_most_spin_Å": 4.05, "neighbours": "6 O at 2.13 to 2.27 Å", "spin_on_each_atom": {"HSE06": 0.155, "DD-PBE0": 0.155, "r²SCAN": 0.154, "PBEsol": 0.155}, "spin_in_its_sphere_in_HSE06": {"s": 0.009, "p": 0.009, "d": 0.038, "f": 0.004}, "isotropic_a_MHz": {"HSE06": 288, "DD-PBE0": 294, "r²SCAN": 323, "PBEsol": 327}, "axial_b_MHz": {"HSE06": 23.9, "DD-PBE0": 24.1, "r²SCAN": 24.0, "PBEsol": 23.6}, "principal_values_in_HSE06_MHz": [336, 266, 261], "axis_of_b_in_HSE06": "0.65 0.68 -0.35"}, {"nucleus": "¹⁷⁷Hf", "count": 1, "role": "the one with the most spin in HSE06", "place_Å": "2.40 1.90 -0.08", "neighbours": "6 O at 2.03 to 2.22 Å", "spin_on_each_atom": {"HSE06": 0.29, "DD-PBE0": 0.288, "r²SCAN": 0.289, "PBEsol": 0.275}, "spin_in_its_sphere_in_HSE06": {"s": 0.005, "p": 0.009, "d": 0.112}, "isotropic_a_MHz": {"HSE06": 172, "DD-PBE0": 172, "r²SCAN": 176, "PBEsol": 175}, "axial_b_MHz": {"HSE06": 13.9, "DD-PBE0": 14.0, "r²SCAN": 13.3, "PBEsol": 13.9}, "principal_values_in_HSE06_MHz": [199, 160, 155], "axis_of_b_in_HSE06": "0.78 0.63 0.00"}, {"nucleus": "¹⁷⁷Hf", "count": 1, "place_Å": "-0.17 1.48 -2.33", "from_the_nearest_atom_with_the_most_spin_Å": 3.44, "neighbours": "6 O at 2.04 to 2.23 Å", "spin_on_each_atom": {"HSE06": 0.208, "DD-PBE0": 0.207, "r²SCAN": 0.205, "PBEsol": 0.202}, "spin_in_its_sphere_in_HSE06": {"s": 0.003, "p": 0.006, "d": 0.09}, "isotropic_a_MHz": {"HSE06": 82.2, "DD-PBE0": 82.3, "r²SCAN": 82.1, "PBEsol": 87.8}, "axial_b_MHz": {"HSE06": 10.0, "DD-PBE0": 10.2, "r²SCAN": 9.54, "PBEsol": 10.2}, "principal_values_in_HSE06_MHz": [102, 74.0, 70.2], "axis_of_b_in_HSE06": "0.35 -0.37 0.86"}, {"nucleus": "¹⁷O", "count": 1, "place_Å": "-1.62 0.36 -1.31", "from_the_nearest_atom_with_the_most_spin_Å": 4.48, "neighbours": "3 Hf at 2.10 to 2.26 Å and 1 Lu at 2.27 Å", "spin_on_each_atom": {"HSE06": 0.05, "DD-PBE0": 0.05, "r²SCAN": 0.05, "PBEsol": 0.05}, "spin_in_its_sphere_in_HSE06": {"s": 0.001, "p": 0.014}, "isotropic_a_MHz": {"HSE06": -10.4, "DD-PBE0": -10.4, "r²SCAN": -12.9, "PBEsol": -9.29}, "core's_part_of_a_in_HSE06_MHz": 2.44, "axial_b_MHz": {"HSE06": -3.73, "DD-PBE0": -3.76, "r²SCAN": -4.03, "PBEsol": -3.53}, "principal_values_in_HSE06_MHz": [-17.8, -6.77, -6.57], "axis_of_b_in_HSE06": "0.73 0.12 0.67", "quadrupole_coupling_eQVzz/h_MHz": {"HSE06": 1.52, "DD-PBE0": 1.51, "r²SCAN": 1.48, "PBEsol": 1.36}, "η_in_HSE06": 0.22}, {"nucleus": "¹⁷⁷Hf", "count": 1, "place_Å": "2.74 4.02 -2.70", "from_the_nearest_atom_with_the_most_spin_Å": 3.38, "neighbours": "7 O at 2.04 to 2.25 Å", "spin_on_each_atom": {"HSE06": 0.005, "DD-PBE0": 0.005, "r²SCAN": 0.006, "PBEsol": 0.006}, "spin_in_its_sphere_in_HSE06": {"d": 0.004}, "isotropic_a_MHz": {"HSE06": 16.4, "DD-PBE0": 16.6, "r²SCAN": 16.4, "PBEsol": 18.1}, "axial_b_MHz": {"HSE06": 0.44, "DD-PBE0": 0.45, "r²SCAN": 0.43, "PBEsol": 0.44}, "principal_values_in_HSE06_MHz": [17.2, 16.2, 15.6], "axis_of_b_in_HSE06": "0.23 0.92 -0.33"}, {"nucleus": "¹⁷O", "count": 1, "place_Å": "0.25 0.03 2.23", "from_the_nearest_atom_with_the_most_spin_Å": 3.67, "neighbours": "2 Hf at 2.02 to 2.04 Å and 1 Lu at 2.21 Å", "spin_on_each_atom": {"HSE06": 0.031, "DD-PBE0": 0.032, "r²SCAN": 0.032, "PBEsol": 0.032}, "spin_in_its_sphere_in_HSE06": {"s": 0.001, "p": 0.01}, "isotropic_a_MHz": {"HSE06": -8.41, "DD-PBE0": -8.42, "r²SCAN": -9.81, "PBEsol": -8.08}, "core's_part_of_a_in_HSE06_MHz": 1.54, "axial_b_MHz": {"HSE06": -2.14, "DD-PBE0": -2.16, "r²SCAN": -2.52, "PBEsol": -1.94}, "principal_values_in_HSE06_MHz": [-12.7, -6.36, -6.18], "axis_of_b_in_HSE06": "-0.31 -0.57 0.76", "quadrupole_coupling_eQVzz/h_MHz": {"HSE06": 1.19, "DD-PBE0": 1.18, "r²SCAN": 1.2, "PBEsol": 1.03}, "η_in_HSE06": 0.42}, {"nucleus": "¹⁷O", "count": 1, "place_Å": "1.56 2.49 -1.92", "from_the_nearest_atom_with_the_most_spin_Å": 2.11, "neighbours": "3 Hf at 2.05 to 2.11 Å", "spin_on_each_atom": {"HSE06": 0.05, "DD-PBE0": 0.049, "r²SCAN": 0.049, "PBEsol": 0.048}, "spin_in_its_sphere_in_HSE06": {"s": 0.001, "p": 0.008}, "isotropic_a_MHz": {"HSE06": -5.5, "DD-PBE0": -5.52, "r²SCAN": -8.36, "PBEsol": -4.33}, "core's_part_of_a_in_HSE06_MHz": 1.44, "axial_b_MHz": {"HSE06": -3.22, "DD-PBE0": -3.23, "r²SCAN": -3.48, "PBEsol": -2.82}, "principal_values_in_HSE06_MHz": [-11.9, -2.52, -2.06], "axis_of_b_in_HSE06": "0.40 0.67 -0.62", "quadrupole_coupling_eQVzz/h_MHz": {"HSE06": 1.36, "DD-PBE0": 1.32, "r²SCAN": 1.17, "PBEsol": 1.08}, "η_in_HSE06": 0.96}, {"nucleus": "¹⁷O", "count": 1, "place_Å": "1.01 -0.08 -2.92", "from_the_nearest_atom_with_the_most_spin_Å": 3.73, "neighbours": "3 Hf at 2.04 to 2.17 Å", "spin_on_each_atom": {"HSE06": 0.037, "DD-PBE0": 0.037, "r²SCAN": 0.036, "PBEsol": 0.036}, "spin_in_its_sphere_in_HSE06": {"s": 0.001, "p": 0.006}, "isotropic_a_MHz": {"HSE06": -8.7, "DD-PBE0": -8.75, "r²SCAN": -10.2, "PBEsol": -8.24}, "core's_part_of_a_in_HSE06_MHz": 0.85, "axial_b_MHz": {"HSE06": -1.57, "DD-PBE0": -1.58, "r²SCAN": -1.94, "PBEsol": -1.36}, "principal_values_in_HSE06_MHz": [-11.8, -7.35, -6.92], "axis_of_b_in_HSE06": "0.20 0.00 0.98", "quadrupole_coupling_eQVzz/h_MHz": {"HSE06": 1.17, "DD-PBE0": 1.14, "r²SCAN": 1.03, "PBEsol": 0.94}, "η_in_HSE06": 0.68}], "agreement_between_methods": {"about": "Each is against HSE06. The overlap is 1 − Σ|s − s′|/Σ(|s| + |s′|) over all atoms, and is 1 where their spins are the same. The counts and the mean are over the shells above that have a principal value of 5 MHz or more in HSE06, and the mean is of the changes' sizes, in the principal value whose axis lies nearest to that of HSE06's largest. DD-PBE0 has nearly HSE06's share of exact exchange in this host, so their agreement is little test.", "DD-PBE0": {"overlap_of_the_atoms'_spins": 1.0, "shells_with_the_same_sign_of_a": "8 of 8", "same_strongest_shell": true, "mean_change_in_the_largest_principal_value_percent": 1}, "r²SCAN": {"overlap_of_the_atoms'_spins": 0.99, "shells_with_the_same_sign_of_a": "8 of 8", "same_strongest_shell": true, "mean_change_in_the_largest_principal_value_percent": 12}, "PBEsol": {"overlap_of_the_atoms'_spins": 0.97, "shells_with_the_same_sign_of_a": "8 of 8", "same_strongest_shell": true, "mean_change_in_the_largest_principal_value_percent": 8}}, "host_crystal": {"space_group": "P2_1/c", "primitive_cell_Å": ["5.1136 0.0000 -0.0068", "0.0000 5.1816 0.0000", "-0.8647 0.0000 5.2237"], "supercell_matrix": [[-1, 2, -1], [1, 2, 1], [2, -1, -1]], "nearest_image_Å": 12.4}, "run_times": ["a rough start in PBEsol or PBEsol+U, an HSE06 relaxation, and the couplings in HSE06 and then in the three other methods, in VASP (143 atoms): 9,144 s on 16 vCPUs (Intel Xeon)."]}